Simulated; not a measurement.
{"conductor": "Ru2Al3 (Os2Al3 type)", "space_group": "I4/mmm (139)", "shape": "a free-standing wire along [110]", "atoms_in_the_bare_cut's_repeat": "Al22Ru15", "nominal_diameter_nm_at_r²SCAN's_lattice": 1.21, "series": ["The wires of Ru2Al3 (Os2Al3 type) along [110]", "Conductors' bare wires of about 1.25 nm in diameter"], "about": "The ballistic conductance counts the channels that are open along the current, with the atoms at rest. It's the most that this perfect periodic structure could pass, with ideal contacts, and isn't a resistivity: a real line conducts far less once it's longer than a mean free path, and roughness can scatter its surface's states most.", "method": "Plane-wave PAW DFT in VASP, in r²SCAN, PBEsol and RPBE, at 450 eV, with the datasets Al and Ru_pv, about 11 Å of vacuum and no dipole correction. The structure is r²SCAN's, and in PBEsol and RPBE it's scaled evenly to that method's own bulk volume, without being relaxed again. The self-consistent run, which gives the work function, has a Gaussian smearing of 0.06 eV, and k-points that span 60 Å or more. In its fixed potential we took the bands and their slopes at 45 k-points in r²SCAN, on a mesh that is 3 times as fine near the Fermi level. Our own script then continued each level linearly across its cell of that mesh, found the chemical potential at 300 K, and averaged the number of open channels over the electrons' energies. The bulk's values are calculated likewise, along the same direction. The nominal diameter and cross-section are those of a cylinder that holds the conductor's atoms at the bulk's mean volume for an atom. The excess energy is at 0 K, over as much of the bulk crystal as its atoms make, with the rest as Ru metal. That is a lower bound, as the conductor may form a richer compound before it can stand beside that element. 1 fΩ m² is 10⁻¹⁵ Ω m², and one quantum is 77.5 µS.", "structure_found_by": "Of the round cuts of about this diameter through the crystal, we took the one that breaks the fewest bonds for its girth and keeps near the formula, by a count of bonds and not by DFT. It keeps r²SCAN's bulk lattice along its axis, in the shortest repeat. PBEsol relaxed all its atoms, both as cut and from a shaken start with no symmetry. The shaken one ended no lower, to within 10 meV, so r²SCAN then relaxed the other. Longer repeats and other packings weren't searched, so it needn't be the lowest form, and a real wire might reconstruct or break up. r²SCAN's relaxation has 0.1 eV of smearing, and k-points that span 80 Å or more. With those it also tried a start with parallel moments and one with mixed signs. The cell is 0.090 eV lower with moments, so it was relaxed again with them, and the other methods start from those. Each method's final run also started from larger moments, whose state is taken, with no further relaxation, if it's over 3 meV lower. Another magnetic order may be lower still.", "tests": "Our sums gave free electrons' exact conductance within 1% in one, two and three dimensions, but they can miscount at a node or a small gap, usually upwards, unless the mesh there is very fine. Several metals' bulk conductances are within about 1% of those that a second code, our DFT code, gave by another method, and CoSi's and CuAl2's within 3%. A finer mesh moved most tested bulks' by at most about 1%. In six wires, of Cu, Ru, Mo, NiAl, CoSi and NbAs, a cutoff of 600 eV, 5 Å more vacuum or denser k-points in the self-consistent run moved r²SCAN's conductance by at most 1.3%, its excess energy by 0.2% and its work function by 0.09 eV (2%). Two other settings matter more. ", "lab_check": "The conductance hasn't been checked against measurements. The work functions missed our check, on 24 clean faces of ten elements, in films of 1.5 nm or more, against Derry, Kern and Worth's recommended values (as arXiv:1902.07811 quotes them). On average r²SCAN's were 0.28 eV (5.9%) off, PBEsol's 0.20 eV (4.2%) and RPBE's 0.41 eV (8.7%), mostly too low, where our mark was 5%. Their changes between faces were 38 to 43% off, against a mark of 35%, though about 89% had the right sign.", "doubts": ["Some of these results are doubtful; see the notes after them."], "results": {"r²SCAN": {"ballistic_conductance_along": {"[110]": {"in_quanta_of_2e2_over_h": 5.25, "per_area_of_the_cross_section_per_fOhm_m2": 0.354, "the_bulk's_per_fOhm_m2": 0.514, "over_the_bulk's": 0.69, "quanta_with_the_chemical_potential_shifted_by_eV": {"-0.2": 4.63, "-0.1": 4.9, "+0.1": 6.12, "+0.2": 6.08}, "percent_in_the_up_spin": 58, "conductivity_over_the_bulk's_if_all_states_had_one_lifetime": 0.379}}, "density_of_states_at_the_chemical_potential_per_eV_and_atom_of_the_conductor": 0.379, "the_bulk's_density_of_states": 0.234, "work_function_eV": 4.24, "excess_energy_eV_per_atom": 0.666, "excess_energy_per_nominal_surface_J_m2": 2.39, "moments_in_the_atoms'_spheres_muB": {"least": -0.03, "most": 1.16, "sum": 1.59}}, "PBEsol": {"lengths_scaled_by": 0.9988, "ballistic_conductance_along": {"[110]": {"in_quanta_of_2e2_over_h": 5.23, "per_area_of_the_cross_section_per_fOhm_m2": 0.353, "the_bulk's_per_fOhm_m2": 0.518, "over_the_bulk's": 0.682, "quanta_with_the_chemical_potential_shifted_by_eV": {"-0.2": 5.48, "-0.1": 5.49, "+0.1": 6.08, "+0.2": 6.51}, "percent_in_the_up_spin": 51, "conductivity_over_the_bulk's_if_all_states_had_one_lifetime": 0.292}}, "density_of_states_at_the_chemical_potential_per_eV_and_atom_of_the_conductor": 0.526, "the_bulk's_density_of_states": 0.255, "work_function_eV": 4.27, "excess_energy_eV_per_atom": 0.685, "excess_energy_per_nominal_surface_J_m2": 2.46, "moments_in_the_atoms'_spheres_muB": {"least": -0.01, "most": 0.37, "sum": 0.7}}, "RPBE": {"lengths_scaled_by": 1.0128, "ballistic_conductance_along": {"[110]": {"in_quanta_of_2e2_over_h": 5.3, "per_area_of_the_cross_section_per_fOhm_m2": 0.349, "the_bulk's_per_fOhm_m2": 0.501, "over_the_bulk's": 0.695, "quanta_with_the_chemical_potential_shifted_by_eV": {"-0.2": 5.34, "-0.1": 5.46, "+0.1": 6.21, "+0.2": 6.24}, "percent_in_the_up_spin": 52, "conductivity_over_the_bulk's_if_all_states_had_one_lifetime": 0.313}}, "density_of_states_at_the_chemical_potential_per_eV_and_atom_of_the_conductor": 0.526, "the_bulk's_density_of_states": 0.265, "work_function_eV": 4.12, "excess_energy_eV_per_atom": 0.576, "excess_energy_per_nominal_surface_J_m2": 2.01, "moments_in_the_atoms'_spheres_muB": {"least": -0.01, "most": 0.65, "sum": 1.08}}, "PBEsol+SOC": {"no_result": "It's magnetic in PBEsol, and we added spin–orbit coupling only where there are no moments."}}, "agreement_on_the_conductance_per_area": {"[110]": {"range_across_methods_as_percent_of_their_mean": 2, "it_is": "below the bulk's in every method"}}, "inside_the_wire": {"about": "In r²SCAN. The shares of the conductance along [110] weigh each state by its projections on the atoms' spheres, which favour d orbitals.", "a_bond_joins_atoms_of_the_ideal_cut_within_A": 3.18, "percent_of_the_bulk's_bonds_lost": 22, "mean_change_in_a_bond's_length_percent": -1.3, "widest_distance_across_between_nuclei_A": 11.7, "percent_of_atoms_that_lost_a_bond": 68, "percent_of_the_conductance_on_those": 90}, "structure_in_r²SCAN": {"repeat_A": [[4.3502, 0.0, 0.0]], "currents'_directions": {"[110]": [1.0, 0.0, 0.0]}, "atoms_A": [["Ru", 2.175, 5.839, 9.852], ["Al", 0.0, 5.841, 11.079], ["Al", 0.0, 5.794, 8.336], ["Ru", 0.0, 7.985, 9.862], ["Al", 2.175, 8.025, 11.072], ["Al", 2.175, 7.976, 8.365], ["Ru", 0.0, 3.679, 9.892], ["Al", 2.175, 5.845, 12.582], ["Al", 2.175, 3.649, 11.088], ["Al", 2.175, 3.758, 8.364], ["Al", 0.0, 8.022, 12.565], ["Ru", 2.175, 5.852, 6.786], ["Al", 0.0, 3.637, 12.561], ["Ru", 0.0, 7.934, 6.844], ["Ru", 0.0, 5.835, 13.891], ["Ru", 2.175, 10.149, 9.848], ["Al", 0.0, 10.265, 11.142], ["Ru", 0.0, 3.649, 6.835], ["Ru", 2.175, 7.998, 13.896], ["Al", 0.0, 10.111, 8.405], ["Al", 0.0, 5.777, 5.629], ["Ru", 2.175, 3.679, 13.878], ["Ru", 2.175, 1.548, 9.798], ["Al", 2.175, 10.229, 12.582], ["Al", 0.0, 1.382, 11.142], ["Al", 2.175, 8.051, 5.655], ["Al", 0.0, 1.62, 8.368], ["Ru", 2.175, 10.095, 6.931], ["Al", 2.175, 3.634, 5.659], ["Al", 2.175, 5.83, 15.182], ["Al", 2.175, 1.422, 12.586], ["Ru", 0.0, 10.13, 13.748], ["Al", 0.0, 8.067, 15.172], ["Ru", 2.175, 1.611, 7.08], ["Al", 0.0, 3.604, 15.162], ["Al", 0.0, 10.097, 5.719], ["Ru", 0.0, 1.531, 13.755]], "their_moments_muB": [0.0, 0.0, 0.0, -0.01, 0.0, 0.0, 0.0, 0.0, 0.0, -0.01, 0.0, -0.01, 0.0, -0.01, 0.0, 0.04, 0.0, 0.06, 0.02, 0.0, 0.0, 0.06, 0.29, 0.0, -0.01, 0.0, -0.02, 0.01, -0.01, 0.01, 0.01, 0.06, 0.02, 1.15, 0.02, 0.0, 0.14]}, "notes_on_the_results": {"doubts": ["It has moments in r²SCAN, unlike the bulk in these runs. r²SCAN tends to overestimate a metal's moments, so they may be too large or spurious.", "The methods differ by over half on the largest moment, which is part of their spread."]}, "run_times": ["r²SCAN relaxation of a bulk crystal, in VASP, 4 runs (2 to 5 atoms): 24 to 888 s each on 16 vCPUs (AMD EPYC, Intel Xeon).", "r²SCAN bands of a bulk crystal, in VASP (5 atoms): 6,323 s on 32 vCPUs (AMD EPYC).", "PBEsol relaxation of a bulk crystal, in VASP, 4 runs (2 to 5 atoms): 9 to 304 s each on 16 vCPUs (AMD EPYC, Intel Xeon).", "PBEsol bands of a bulk crystal, in VASP (5 atoms): 2,374 s on 32 vCPUs (AMD EPYC).", "RPBE relaxation of a bulk crystal, in VASP, 4 runs (2 to 5 atoms): 18 to 398 s each on 16 vCPUs (AMD EPYC, Intel Xeon).", "RPBE bands of a bulk crystal, in VASP (5 atoms): 2,535 s on 32 vCPUs (AMD EPYC).", "PBEsol bands with spin–orbit coupling of a bulk crystal, in VASP (5 atoms): 25,404 s on 32 vCPUs (AMD EPYC).", "PBEsol relaxation of a wire, in VASP, 2 runs (37 atoms): 1,204 to 1,219 s each on 32 vCPUs (AMD EPYC).", "r²SCAN relaxation of a wire, in VASP, 2 runs (37 atoms): 1,783 to 2,093 s each on 32 vCPUs (AMD EPYC, Intel Xeon).", "r²SCAN single point of a wire, in VASP, 3 runs (37 atoms): 1,890 to 3,365 s each on 32 vCPUs (AMD EPYC, Intel Xeon).", "r²SCAN relaxation of a wire, in VASP, which ended unfinished (37 atoms): 4,913 s on 32 vCPUs (AMD EPYC).", "r²SCAN bands of a wire, in VASP (37 atoms): 6,972 s on 32 vCPUs (AMD EPYC).", "r²SCAN single point of a bulk crystal, in VASP, 2 runs (2 to 5 atoms): 54 to 1,081 s each on 16 vCPUs (AMD EPYC).", "PBEsol bands of a wire, in VASP (37 atoms): 3,725 s on 32 vCPUs (AMD EPYC).", "PBEsol single point of a wire, in VASP (37 atoms): 846 s on 32 vCPUs (Intel Xeon).", "PBEsol single point of a bulk crystal, in VASP, 2 runs (2 to 5 atoms): 17 to 462 s each on 16 vCPUs (AMD EPYC).", "RPBE bands of a wire, in VASP (37 atoms): 6,843 s on 32 vCPUs (AMD EPYC).", "RPBE single point of a wire, in VASP (37 atoms): 1,279 s on 32 vCPUs (Intel Xeon).", "RPBE single point of a bulk crystal, in VASP, 2 runs (2 to 5 atoms): 26 to 379 s each on 16 vCPUs (AMD EPYC)."]}